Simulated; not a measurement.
{"formula": "HfZn3", "space_group": "P6_3/mmc", "property": "electric field gradients and quadrupole couplings", "method": {"name": "r²SCAN", "program": "dft", "known_error": "In our tests on 74 crystals, 83 quadrupole couplings of various elements lay typically 10% from the measured ones, and within 25% four times in five, though small ones can be far off."}, "notes": ["The gradients are for atoms at rest. Vzz is the tensor's principal value of largest size. A coupling is the size of eQVzz/h, for the isotope's tabulated quadrupole moment Q (Stone, IAEA, INDC(NDS)-0833, 2021).", "Spin–orbit coupling is left out, which can move the gradients at and beside Hf. In our tests it moved some heavy elements' by next to nothing, and Bi's in Bi₂Se₃ by over half."], "caution": "Some of these results are doubtful; see the notes after them.", "structure": {"cell": {"a": 5.783, "c": 4.321}, "sites": [["Hf", "2c", "1/3", "2/3", 0.25], ["Zn", "6h", 0.842, 0.684, 0.25]], "relaxed_in": "r²SCAN", "starting_structure": "a calculated one from the Materials Project"}, "values": {"sites": {"Hf": {"Vzz_1e21_V_per_m2": 10.7, "asymmetry": 0.0, "isotope": "177Hf", "quadrupole_coupling_size_MHz": 869, "highest_NQR_line_MHz": 186}, "Zn": {"Vzz_1e21_V_per_m2": 4.61, "asymmetry": 0.59, "Vzz_axis": "at right angles to c", "isotope": "67Zn", "quadrupole_coupling_size_MHz": 13.6, "highest_NQR_line_MHz": 3.85}}}, "ground_state": {"method": "r²SCAN", "program": "dft", "energy_above_hull_meV_per_atom": 8, "magnetic_order": "none"}, "notes_on_the_results": {"notes": ["At Hf, a coarser mesh of k-points may change the gradient by up to a quarter, or by 0.04 × 10²¹ V/m² where it is small."]}, "run_times": {"this_property": ["r²SCAN single point with electric field gradients (8 atoms, 3,724 k-points): 12 s on 16 vCPUs (AMD EPYC).", "r²SCAN single point with electric field gradients (8 atoms, 1,815 k-points): 21 s on 4 vCPUs (AMD EPYC).", "Together these used 4.6 vCPU-minutes."]}}